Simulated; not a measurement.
{"formula": "LiZnPS4", "space_group": "I-4", "property": "quasiparticle band gap", "method": {"name": "G₀W₀ from r²SCAN, without phonons or spin–orbit coupling, but for the values that name the coupling", "program": "dft", "known_error": "In our tests on 44 semiconductors without heavy atoms, none an oxide, G₀W₀ from r²SCAN missed the measured band gap by 0.15 eV on average, and was more often too wide."}, "notes": ["For the gap with spin–orbit coupling, each band edge is moved as the coupling moves it in r²SCAN.", "Excitons absorb light below this gap: by some tens of meV in a covalent semiconductor, by up to several tenths of an eV in an oxide, and by 1 to 4 eV where molecular ions or separate groups, such as NO₂⁻ or VO₄³⁻, hold them.", "The DFT code gives the quasiparticle levels, and our own scripts extrapolate them in plane waves and k-points and interpolate them onto a denser mesh of k-points.", "Coordinates of k are in the reciprocal axes of the conventional cell."], "structure": {"cell": {"a": 5.772, "c": 8.973}, "sites": [["Li", "2a", 0, 0, 0], ["Zn", "2b", 0, 0, 0.5], ["P", "2c", 0, 0.5, 0.25], ["S", "8g", 0.2095, 0.2764, 0.3659]], "relaxed_in": "r²SCAN", "starting_structure": "a measured one from the Crystallography Open Database"}, "values": {"band_gap_eV": 4.63, "gap_type": "indirect", "valence_top_at": "zone-boundary point k = (0.5, 0.5, 0)", "conduction_bottom_at": "zone-boundary point k = (0, 0, 1)", "least_direct_gap_eV": 5.04, "least_direct_gap_at": "zone-boundary point k = (0.5, 0.5, 0)", "numerical_error_eV": 0.06, "quasiparticle_weight_at_valence_top": 0.77, "quasiparticle_weight_at_conduction_bottom": 0.8, "gap_between_the_same_states_in_r²SCAN_eV": 3.08, "gap_between_the_same_states_with_bare_exchange_eV": 10.4, "band_gap_with_spin_orbit_eV": 4.63, "least_direct_gap_with_spin_orbit_eV": 5.04}, "measured": ["Measured: band gap 3.38 eV (powder, optical gap).", "Measured: optical gap 3.38 eV (at an unstated temperature)."], "ground_state": {"method": "r²SCAN", "program": "dft", "energy_above_hull_meV_per_atom": 0, "band_gap_eV": 3.08, "magnetic_order": "none"}, "notes_on_the_results": {"notes": ["On 32 k-points, with the screening and the empty bands cut off at 100 eV, G₀W₀'s gap is an unconverged 4.51 eV. Extrapolating the mesh, from 16 and 32 points, changes that by +0.01 eV. Extrapolating the basis, by runs with harder PAW files and cutoffs of up to 260 eV on a coarser mesh, and by a remainder that is fitted to higher cutoffs in small cells, changes it by +0.12 eV. The numerical error is about ±0.06 eV, mostly from the basis.", "Spin–orbit coupling changes r²SCAN's gap by under 0.02 eV."]}, "run_times": {"this_property": ["G₀W₀@r²SCAN quasiparticle energies with their ground state, 6 runs (7 atoms): from 12 s (4 k-points, 361 bands, 100 eV screening cutoff) to 56 s (4 k-points, 1,449 bands, 260 eV screening cutoff) on 4 vCPUs (Intel Xeon), summing to 2.7 min.", "r²SCAN single point with band energies (7 atoms, 4×4×4 k-mesh, bands at 6 k-points): 3 s on 4 vCPUs (AMD EPYC 9R45).", "r²SCAN+SOC single point with band energies (7 atoms, 4×4×4 k-mesh, with a search for the band edges over many further k-points): 24 s on 16 vCPUs (Intel Xeon).", "Together these used 17 vCPU-minutes."]}}